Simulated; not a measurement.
{"formula": "BaPaNbO6", "space_group": "P-31c", "property": "orbital make-up of the electronic states", "method": {"name": "r²SCAN, with Löwdin's projections of the states", "program": "our DFT code", "known_error": "In our tests on 61 crystals, our DFT code and VASP agreed within 0.05 eV on a centre and 1 point on a share nine times in ten, but another choice of orbitals often changes a share by 10 to 60% of itself, and typically moves a centre by 0.1 eV, or by 0.3 for an early metal's d and 0.7 for a metal's p."}, "notes": ["Our DFT code projects the states on free atoms' orbitals, made orthogonal by Löwdin's method, and our own script averages over energy, so counts and shares are approximate.", "A shell's centre is the mean energy of the middle 80% of its filled states, over all its element's atoms, and its marks are the means around their 10% and 90% points. Its count includes its share of the bonds, so a formally empty shell has one too.", "What a shell has below the lowest energy that is counted, as in the 2s bands of N, O and F, is left out, so its count can be short.", "Energies are from the valence-band top, and states are counted down to −12 eV, or −17 for Ba 5p. A shell may have gaps between its marks, so its centre is a mean and needn't be a level. Weight in a distant band can pull a mark far out, and the centre too.", "In reality the 5f states of Pa are much changed by spin–orbit coupling and by correlation, which are left out, so their figures are only a rough guide.", "The shares of the highest filled and the lowest empty state are means over any states that are degenerate with them. Those within 0.3 eV can differ, since a flatter band nearby can outweigh that state.", "The rest of the states lies in shells that aren't named, such as most elements' outer s, or in no orbital, as between the atoms. Most metals' empty p shells aren't projected on, so their neighbours' counts and shares take in part of that weight.", "The empty d shell of Ba is projected on for the shares, and not for the counts.", "The d shells of Ba and Pa are wide enough to take in part of the neighbours' states, so their weight in the filled states can be too high.", "These states are calculated without spin–orbit coupling, which would split Ba 5p.", "The remaining notes are on the crystal's structure and ground state.", "Few compounds of Pa have been made, so a missing competing phase is likelier than usual.", "Where empty 5f levels set the gap, that in r²SCAN can be far narrower than a hybrid functional's, and we haven't tested it against measurement.", "With spin–orbit coupling a gap in r²SCAN is usually too narrow, so it needn't be nearer the real one than the gap without."], "structure": {"cell": {"a": 5.679, "c": 11.046}, "sites": [["Ba", "2b", 0, 0, 0], ["Pa", "2c", "1/3", "2/3", 0.25], ["Nb", "2d", "2/3", "1/3", 0.25], ["O", "12i", 0.0225, 0.3943, 0.6501]], "relaxed_in": "r²SCAN", "starting_structure": "a calculated one from the Alexandria database"}, "values": {"filled_shells": {"Ba 5p": {"electrons_per_atom": 5.9, "centre_eV": -10.23, "lower_mark_eV": -10.3, "upper_mark_eV": -9.6}, "Pa 6d": {"electrons_per_atom": 1.6, "centre_eV": -2.93, "lower_mark_eV": -3.9, "upper_mark_eV": -1.4}, "Pa 5f": {"electrons_per_atom": 1.5, "centre_eV": -1.44, "lower_mark_eV": -3.0, "upper_mark_eV": -0.4}, "Nb 4d": {"electrons_per_atom": 2.5, "centre_eV": -3.25, "lower_mark_eV": -3.9, "upper_mark_eV": -1.8}, "O 2p": {"electrons_per_atom": 4.8, "centre_eV": -1.84, "lower_mark_eV": -3.6, "upper_mark_eV": -0.4}}, "shares_within_0.3_eV_of_the_valence_band_top_percent": {"O 2p": 87, "Pa 5f": 5, "Nb 4d": 1, "Ba 5d": 1, "the rest": 7}, "shares_within_0.3_eV_of_the_conduction_band_bottom_percent": {"Pa 5f": 64, "Nb 4d": 24, "O 2p": 7, "Pa 6d": 2, "Ba 5d": 1, "the rest": 1}, "shares_of_the_highest_filled_state_percent": {"O 2p": 86, "Pa 5f": 5, "Ba 5d": 1, "the rest": 8}, "shares_of_the_lowest_empty_state_percent": {"Nb 4d": 46, "Pa 5f": 40, "O 2p": 7, "Pa 6d": 3, "Ba 5d": 2, "the rest": 1}}, "ground_state": {"method": "r²SCAN", "program": "our DFT code", "energy_above_hull_meV_per_atom": 53, "magnetic_order": "none"}, "notes_on_the_results": {"notes": ["The highest energy at which Ba 5p holds most of the states is −10.14 eV, and the next band begins 6.15 eV above that."]}, "run_times": {"this_property": ["Our DFT code, r²SCAN single point with density of states, 2 runs (18 atoms, 75 k-points, 605-point k-mesh for the density of states): 10 to 11 s each on 16 vCPUs (AMD EPYC).", "Of these, the runs added for the analysis of the shells (methods run: r²SCAN) used 2.7 vCPU-minutes.", "Of these, the runs added for the analysis of the band edges (methods run: r²SCAN) used 2.9 vCPU-minutes.", "A calculation may also rest on runs that weren't added for it."]}}